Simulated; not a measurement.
{"subject": "Diffusion of one Ru adatom on Mo(100)", "series": ["Adatoms on Mo(100), in which the adatom changes", "Ru adatoms on metals' bcc (100) faces, in which the substrate's metal changes"], "substrate": "The cell has Mo₉₆ and one adatom, in 12.52 × 12.52 Å at 90°, and is 23.3 Å high. It was cut from the bcc crystal (a = 3.130 Å in PBEsol), and its lowest 32 atoms are held. The clean slab was relaxed in each semilocal method, also from one random shake, which found nothing lower by over 0.02 eV. The lowest site's slab was also relaxed without its adatom. That found nothing lower in PBEsol, r²SCAN+rVV10 and RPBE. No other reconstruction was tried, whatever the real face does.", "method": {"PBEsol": "Plane-wave PAW in the DFT code, with a cutoff of 420 eV (the middle of a smooth one), 3 × 3 k-points centred on Γ, Gaussian smearing of 0.15 eV extrapolated to zero, and a dipole correction. Sites and saddles were run without spin, unless a test of each found a lower magnetic state. Each site and saddle is converged to 0.03 eV/Å on DFT's own forces, and each saddle's DFT curvature along its path is negative or nearly zero, unless a doubt says otherwise. Forces had an SCF tolerance of 1e-6 eV an atom, which is looser than the default. Each energy had the default, and the program's search for lower electronic states. In a magnetic slab that search keeps the order of the slab's moments.", "r²SCAN+rVV10": "Converged in the same way at its own lattice constant (+0.4%), with a cutoff of 450 eV. PBEsol's points didn't give its barriers, so it had a search of its own, from those paths.", "RPBE": "Converged in the same way at its own lattice constant (+1.4%), with a cutoff of 420 eV. Its points began at PBEsol's, and it had no search of its own for other sites or paths. It also repeated the top of a rival route, which isn't printed. That is the higher in PBEsol, but the lower here, and so gives this method's barrier.", "search": "The learned potential PET-MAD-S v1.6.0, corrected to this case's 98 PBEsol points, proposed the structures. From 9 unlike places it found 2 sites and traced 13 paths between sites, and 6 exchanges with one surface atom, of which DFT followed the lowest if it came within about 0.6 eV of the hops. Every energy here is DFT's, but which sites a saddle joins, and the stability of each point in other directions, rest on that corrected potential.", "left_out": "The energies have no zero-point or thermal part, and no spin–orbit coupling. The cell is neutral, and the surface has no defects but those named."}, "known_errors": ["Against 87 measured barriers on flat faces, mostly of metals, r²SCAN+rVV10's median error is 26% (0.08 eV), more often too high than too low, which misses our mark of 20%. Between cases that share an adatom or a substrate and differ by over 0.1 eV, it has the right order in 169 of 186 pairs, with a mean error of 47% of the mean difference. The measurements have errors too, and those of different laboratories sometimes differ severalfold. On the 67 that all three have, the median errors are 25% in r²SCAN+rVV10, 26% in PBEsol and 19% in RPBE.", "Against 26 measured adsorption energies of metal atoms, nearly all on metals, r²SCAN+rVV10's median error is 26% (0.53 eV; always guessing the measured median gives 15%), and it binds too strongly in 21. That misses our mark of 10%.", "A harder search from other starts, begun on another potential, was made for 24 random cases of this sort. It changed none of 31 barriers by over 0.03 eV, and 2 more had a value in only one of the searches. Rearranged structures are only met by chance, and it met one over 0.1 eV below the usual search's lowest in 1 of those cases. In one its lowest site was 1.6 eV (20%) higher.", "In 15 random cases on flat metals, two more layers with a finer k-mesh and more vacuum changed barriers by a mean of 0.01 eV (2% of their mean size) and at most 0.03 eV, and adsorption energies by a mean of 0.04 eV (1% or less of their mean size) and at most 0.14 eV. In 1 case the larger cell gave no barrier. In one more the two cells' lowest sites were unlike structures, 2.8 eV apart.", "In 11 random cases on flat metals, a wider cell changed barriers by a mean of 0.01 eV (3% of their mean size) and at most 0.07 eV, and adsorption energies by a mean of 0.04 eV (1% of their mean size) and at most 0.11 eV. In one more the two cells' lowest sites were unlike structures, 1.1 eV apart."], "meanings": "An adsorption energy is from the clean slab and the free atom, and is negative where the atom binds. A barrier for hopping is the highest saddle on the lowest route that was found from the adatom's lowest site to a copy of it, less that site's energy. A structure counts as rearranged, and not as a site, if an atom of the slab has left its place, or if the adatom lies over 2 Å below where it would touch the slab from above (by covalent radii). In an exchange the adatom takes a surface atom's place, and that atom becomes the adatom. Its barrier also counts from the lowest site.", "doubts": ["Some of these results are doubtful; see the notes after them."], "energies_eV": {"barrier for hopping, in the easiest direction": {"PBEsol": 1.087, "r²SCAN+rVV10": 1.12, "RPBE": 1.071}, "barrier for exchange with a surface atom": {"PBEsol": 1.088, "r²SCAN+rVV10": 1.151, "RPBE": 1.148}, "adsorption energy": {"PBEsol": -7.585, "r²SCAN+rVV10": -6.384, "RPBE": -5.983}}, "agreement_between_methods": ["The barrier for hopping spans 0.049 eV among these 3 methods, or 4% of their mean size.", "The adsorption energy spans 1.602 eV among these 3 methods, or 24% of their mean size.", "Of the easiest hop and exchange, the easiest hop is lower in r²SCAN+rVV10 and RPBE, while the two lie within 0.02 eV in PBEsol.", "They agree on the sign of each energy that more than one of them gives."], "rates_per_second": {"about": "At 25, 100, 250 and 400 °C, for crossing one copy of that saddle from the site that its barrier counts from, by transition-state theory with no tunnelling or recrossing. Every method takes PBEsol's prefactors, which treat the adatom alone, on a held slab, as a quantum harmonic oscillator. The prefactors haven't been checked against measurements, and an error of 0.1 eV in a barrier changes a rate 49-fold at 25 °C and 5.6-fold at 400 °C.", "hopping, in the easiest direction": {"prefactor": "2.0e12, 2.0e12, 2.0e12, 2.0e12 (from vibrations of 3.0, 3.1 and 5.0 THz at the site, and 4.5 and 5.1 THz across the saddle)", "PBEsol": "8.6e-7, 4.2e-3, 6.8e1, 1.5e4", "r²SCAN+rVV10": "2.4e-7, 1.5e-3, 3.3e1, 8.4e3", "RPBE": "1.6e-6, 6.9e-3, 9.8e1, 1.9e4", "fastest_over_slowest": "6.7, 4.6, 3, 2.3"}, "exchange with a surface atom": {"prefactor": "2.0e12, 2.0e12, 2.0e12, 2.0e12 (assumed to be that for hopping in the easiest direction, so these rates may be tenfold off or more)", "PBEsol": "8.2e-7, 4.1e-3, 6.7e1, 1.5e4", "r²SCAN+rVV10": "7.1e-8, 5.8e-4, 1.7e1, 4.9e3", "RPBE": "8.0e-8, 6.3e-4, 1.8e1, 5.2e3", "fastest_over_slowest": "12, 7.1, 4, 3"}}, "routes_in_PBEsol": {"barrier for hopping, in the easiest direction": "Routes of this height span the whole plane. On the corrected potential one of them has 4 moves, of 0.0, 3.1, 3.1 and 0.0 Å, and advances by (-3.1, 3.1) Å. A move of under 0.3 Å is the surface's own rearrangement, such as a dimer's flip.", "barrier for exchange with a surface atom": "On the corrected potential the Mo atom that is pushed out ends 4.4 Å from where the adatom was."}, "sites_and_saddles_in_PBEsol": {"lowest site": {"place": "0.2 Å from a fourfold hollow", "nearest_neighbours_A": "1 Mo at 2.53, 3 Mo at 2.54, 1 Mo at 2.79", "height_over_the_clean_slab's_outermost_atom_A": 1.31, "most_displaced_atom_of_the_slab": "Mo, by 0.25 Å", "adatom's_Bader_charge_e": -0.73, "adatom's_Hirshfeld_moment_muB": 0.0, "change_in_the_work_function_eV": -0.06, "atoms_around_the_adatom_A": "Ru 0.00 0.00 0.00; Mo -1.54 -1.54 -1.29; Mo 1.54 1.54 -1.29; Mo 1.57 -1.53 -1.29; Mo -1.53 1.57 -1.29; Mo 0.00 0.00 -2.79; Mo 0.00 3.12 -2.73; Mo 3.12 0.00 -2.73; Mo -3.14 -0.01 -2.72; Mo -0.01 -3.14 -2.72"}, "saddle of the hop": {"energy_over_the_lowest_site_eV": 1.087, "place": "a bridge", "nearest_neighbours_A": "2 Mo at 2.34, 2 Mo at 2.68", "height_over_the_clean_slab's_outermost_atom_A": 0.85, "most_displaced_atom_of_the_slab": "Mo, by 0.55 Å", "adatom's_Bader_charge_e": -0.64, "adatom's_Hirshfeld_moment_muB": 0.0, "change_in_the_work_function_eV": 0.09, "adatom's_rough_share_of_the_motion_along_the_path": 0.86, "atoms_around_the_adatom_A": "Ru 0.00 0.00 0.00; Mo 0.01 2.23 -0.72; Mo -0.01 -2.23 -0.72; Mo -1.52 0.00 -2.20; Mo 1.52 0.00 -2.20; Mo -2.98 -1.50 -0.85; Mo -2.98 1.49 -0.85; Mo 2.98 -1.49 -0.85; Mo 2.99 1.50 -0.85; Mo 0.00 -1.58 -3.84; Mo 0.00 1.58 -3.84"}, "saddle of the exchange": {"energy_over_the_lowest_site_eV": 1.088, "nearest_neighbours_A": "1 Mo at 2.38, 1 Mo at 2.45, 2 Mo at 2.59", "height_over_the_clean_slab's_outermost_atom_A": 0.65, "most_displaced_atom_of_the_slab": "Mo, by 1.39 Å, with its neighbours 1 Mo at 2.37, 1 Ru at 2.45, 2 Mo at 2.63 Å", "adatom's_Bader_charge_e": -0.69, "adatom's_Hirshfeld_moment_muB": 0.0, "change_in_the_work_function_eV": 0.13, "adatom's_rough_share_of_the_motion_along_the_path": 0.53, "atoms_around_the_adatom_A": "Ru 0.00 0.00 0.00; Mo 0.68 0.68 -2.18; Mo -1.73 -1.73 -0.16; Mo -1.09 2.27 -0.59; Mo 2.27 -1.10 -0.59; Mo 2.16 2.15 -0.67; Mo -2.46 0.55 -2.01; Mo 0.55 -2.46 -2.01; Mo -0.96 -0.96 -3.67"}, "end of the exchange": {"nearest_neighbours_A": "1 Mo at 2.57, 1 Mo at 2.61, 2 Mo at 2.62, 1 Mo at 2.68, 1 Mo at 2.96, 2 Mo at 2.99, 1 Mo at 3.03, 1 Mo at 3.04", "height_over_the_clean_slab's_outermost_atom_A": -0.04, "most_displaced_atom_of_the_slab": "Mo, by 2.77 Å, with its neighbours 2 Mo at 2.47, 1 Mo at 2.53, 1 Ru at 2.57, 1 Mo at 2.88 Å", "place": "in the place of the atom that it pushed out", "adatom's_Bader_charge_e": -0.65, "adatom's_Hirshfeld_moment_muB": 0.0, "change_in_the_work_function_eV": -0.24, "atoms_around_the_adatom_A": "Ru 0.00 0.00 0.00; Mo -1.51 -1.52 1.42; Mo -1.53 -1.53 -1.46; Mo -1.52 1.64 -1.37; Mo 1.64 -1.53 -1.37; Mo 1.64 1.63 -1.36; Mo 0.05 0.04 -2.96; Mo -2.99 -0.05 0.08; Mo -0.05 -2.99 0.08; Mo 0.05 3.03 0.02; Mo 3.04 0.05 0.02"}, "other site 1": {"energy_over_the_lowest_site_eV": 0.0, "place": "0.2 Å from a fourfold hollow", "nearest_neighbours_A": "1 Mo at 2.53, 3 Mo at 2.54, 1 Mo at 2.78", "height_over_the_clean_slab's_outermost_atom_A": 1.31, "most_displaced_atom_of_the_slab": "Mo, by 0.42 Å", "adatom's_Bader_charge_e": -0.73, "adatom's_Hirshfeld_moment_muB": 0.0, "change_in_the_work_function_eV": -0.06, "atoms_around_the_adatom_A": "Ru 0.00 0.00 0.00; Mo 1.54 1.54 -1.29; Mo -1.57 1.52 -1.28; Mo 1.52 -1.57 -1.28; Mo -1.55 -1.55 -1.29; Mo 0.00 0.00 -2.78; Mo 0.00 -3.13 -2.72; Mo -3.13 0.00 -2.72; Mo 3.14 0.00 -2.71; Mo 0.00 3.14 -2.71"}}, "in_the_other_searches": {"r²SCAN+rVV10": {"lowest site": {"place": "a fourfold hollow", "nearest_neighbours_A": "2 Mo at 2.54, 1 Mo at 2.55, 1 Mo at 2.60, 1 Mo at 2.76", "size_of_the_adatom's_moment_muB": 0.47}, "saddle of the easiest hop": {"nearest_neighbours_A": "2 Mo at 2.34, 1 Mo at 2.74, 1 Mo at 2.75", "size_of_the_adatom's_moment_muB": 0.64}}}, "clean_surface": {"work_function_eV": {"PBEsol": 4.1, "r²SCAN+rVV10": 4.1, "RPBE": 3.81}, "top_layer's_d_band_centre_from_the_Fermi_level_eV": {"PBEsol": {"Mo": -0.02}}, "largest_Hirshfeld_moment_of_an_atom_muB": {"PBEsol": 0.0, "r²SCAN+rVV10": 0.69, "RPBE": 0.0}}, "free_atom": {"moment_muB": {"PBEsol": 4.0, "r²SCAN+rVV10": 4.0, "RPBE": 4.0}}, "notes_on_the_results": {"doubts": ["r²SCAN+rVV10 converged on a lower minimum than the one given, which the search's last paths don't include, so it may have missed a lower site.", "At the other site 1 an atom far from the adatom has moved by 0.4 Å, so its energy probably depends on the cell's size.", "The clean slab is magnetic in r²SCAN+rVV10 (up to 0.69 μB on an atom), but not in PBEsol and RPBE. That magnetism may be an error of the functional, which its values then carry."]}, "run_times": ["r²SCAN+rVV10 relaxation of a bulk metal in the DFT code (1 atoms): 9 s on 8 vCPUs (AMD EPYC).", "r²SCAN+rVV10 relaxation of a clean slab (96 atoms): 3,451 s on 16 vCPUs (AMD EPYC).", "PBEsol relaxation of a bulk metal in the DFT code (1 atoms): 7 s on 8 vCPUs (AMD EPYC).", "PBEsol relaxation of a clean slab, 2 runs (96 atoms): 278 to 531 s each on 16 vCPUs (AMD EPYC).", "search for sites and paths on the learned potential PET-MAD-S v1.6.0 (97 atoms): 907 s on 8 vCPUs (AMD EPYC).", "PBEsol single points that steer the search in the DFT code, 8 runs (97 atoms): 159 to 401 s each on 16 vCPUs (AMD EPYC).", "search for sites and paths on the learned potential PET-MAD-S v1.6.0, corrected to the DFT points so far, 12 runs (97 atoms): 188 to 1,938 s each on 8 vCPUs (AMD EPYC, Intel Xeon).", "PBEsol points that settle a minimum, and its search for lower states, in the DFT code, 3 runs (97 atoms): 842 to 971 s each on 16 vCPUs (AMD EPYC).", "PBEsol points that settle a saddle, and its search for lower states, in the DFT code, 5 runs (97 atoms): 621 to 1,016 s each on 16 vCPUs (AMD EPYC).", "PBEsol single point of a clean slab, with the search for lower states, in the DFT code (96 atoms): 424 s on 16 vCPUs (AMD EPYC).", "PBEsol states of a free atom in the DFT code (1 atoms): 14 s on 8 vCPUs (AMD EPYC).", "PBEsol single points for the adatom's vibrations in the DFT code, 3 runs (97 atoms): 313 to 342 s each on 16 vCPUs (AMD EPYC).", "r²SCAN+rVV10 single point of a clean slab, with the search for lower states, in the DFT code (96 atoms): 1,305 s on 16 vCPUs (AMD EPYC).", "r²SCAN+rVV10 states of a free atom in the DFT code (1 atoms): 40 s on 8 vCPUs (AMD EPYC).", "r²SCAN+rVV10 points that settle a minimum, and its search for lower states, in the DFT code (97 atoms): 1,378 s on 32 vCPUs (AMD EPYC).", "r²SCAN+rVV10 points that settle a saddle, and its search for lower states, in the DFT code, 3 runs (97 atoms): 2,066 to 4,371 s each on 32 vCPUs (AMD EPYC).", "RPBE relaxation of a bulk metal in the DFT code (1 atoms): 7 s on 8 vCPUs (AMD EPYC).", "RPBE relaxation of a clean slab, 2 runs (96 atoms): 254 to 824 s each on 16 vCPUs (AMD EPYC).", "RPBE single point of a clean slab, with the search for lower states, in the DFT code (96 atoms): 613 s on 16 vCPUs (AMD EPYC).", "RPBE states of a free atom in the DFT code (1 atoms): 16 s on 8 vCPUs (AMD EPYC).", "RPBE points that settle a minimum, and its search for lower states, in the DFT code (97 atoms): 1,526 s on 16 vCPUs (AMD EPYC).", "RPBE points that settle a saddle, and its search for lower states, in the DFT code, 3 runs (97 atoms): 719 to 1,148 s each on 16 vCPUs (AMD EPYC).", "PBEsol points that settle a saddle, and its search for lower states, in the DFT code, 6 runs (97 atoms): 56 to 89 s each on one H100.", "PBEsol single points that steer the search in the DFT code, 2 runs (97 atoms): 14 to 15 s each on one H100.", "PBEsol points that settle a minimum, and its search for lower states, in the DFT code (97 atoms): 60 s on one H100.", "search for sites and paths on the learned potential PET-MAD-S v1.6.0, corrected to the DFT points so far, 13 runs (97 atoms): 718 to 3,179 s each on 16 vCPUs (AMD EPYC, Intel Xeon).", "PBEsol single points for the adatom's vibrations in the DFT code, 2 runs (97 atoms): 23 to 33 s each on one H100.", "r²SCAN+rVV10 points that settle a saddle, and its search for lower states, in the DFT code, 14 runs (97 atoms): 137 to 420 s each on one H100.", "r²SCAN+rVV10 points that settle a minimum, and its search for lower states, in the DFT code, 8 runs (97 atoms): 136 to 320 s each on one H100.", "r²SCAN+rVV10 single points that steer the search in the DFT code, 13 runs (97 atoms): 45 to 179 s each on one H100.", "RPBE points that settle a saddle, and its search for lower states, in the DFT code, 2 runs (97 atoms): 89 to 98 s each on one H100.", "RPBE points that settle a minimum, and its search for lower states, in the DFT code (97 atoms): 81 s on one H100.", "PBEsol relaxation of a clean slab (96 atoms): 19 s on one H100.", "PBEsol single point of a clean slab, with the search for lower states, in the DFT code (96 atoms): 36 s on one H100.", "r²SCAN+rVV10 relaxation of a clean slab (96 atoms): 43 s on one H100.", "r²SCAN+rVV10 single point of a clean slab, with the search for lower states, in the DFT code (96 atoms): 46 s on one H100.", "RPBE relaxation of a clean slab (96 atoms): 23 s on one H100.", "RPBE single point of a clean slab, with the search for lower states, in the DFT code (96 atoms): 44 s on one H100."]}